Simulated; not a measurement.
{"formula": "Ba3Lu2OsO9", "space_group": "P-3m1", "property": "relaxed structure and formation energy", "method": {"name": "r²SCAN", "program": "dft", "known_error": "On oxides and halides in our tests, it missed measured formation enthalpies by 0.07 eV per atom and volumes by 1% on average. Its competing phases and elements may have used any of our builds. Put on one zero, their energies agreed within 0.13 meV per atom in nine of ten, but about one magnetic run in fifty ended in another state."}, "notes": ["A learned potential took the relaxation's first steps, and DFT finished it. No distortion of lower symmetry was looked for, except any that an order of spins or orbitals brings, so the crystal may be unstable against one.", "The values with spin–orbit coupling rest on a further run, with no atom moved and the spins started along c. All the others leave it out.", "The hull is built from a list of measured and predicted phases of these elements, in the same method. Most of those were relaxed by a learned potential and then loosely by DFT, which in a few left the potential's cell as it was.", "In our tests the cohesive energies of 22 transition metals missed by 0.4 eV per atom on average, and a compound carries its elements' errors in proportion.", "The states at the Fermi level are averaged over about 0.1 eV.", "A label such as Ba1 counts that element's sites, in the structure's order.", "The formation energy is relative to bcc Ba, hcp Lu (ferromagnetic in r²SCAN, unlike the real metal; the moments lower that metal by about 25 meV per Lu atom), hcp Os and O₂ molecules.", "Our list of phases has no other structure of this formula, so none was compared.", "Without a U, r²SCAN can turn an insulating oxide or halide with moments into a metal.", "The magnetic orders were compared without spin–orbit coupling, which is strong on Os, and can change which is lowest.", "r²SCAN can give a metal moments that are too large, or that the real one lacks, and can choose the wrong order."], "caution": "Some of these results are doubtful; see the notes after them.", "values": {"formation_energy_eV_per_atom": -2.925, "energy_above_hull_meV_per_atom": 0, "cohesive_energy_eV_per_atom": 6.16, "band_gap_eV": 0.0, "states_at_fermi_level_per_eV_per_atom": 0.4, "unenhanced_sommerfeld_coefficient_mJ_per_K2_per_mol_of_atoms": 0.95, "density_g_per_cm3": 8.17, "volume_Å3_per_atom": 14.85, "magnetic_order": "ferromagnetic", "kind_of_order_is_decided_in_this_method": false, "net_moment_μB_per_formula_unit": 2.0, "formation_energy_with_spin_orbit_eV_per_atom": -2.929, "band_gap_with_spin_orbit_eV": 0.0, "states_at_fermi_level_with_spin_orbit_per_eV_per_atom": 0.26, "dimensions_of_bonding": 3, "is_polar": false, "nearest_neighbours_Å": {"Os–O": 1.93, "Lu–O": 2.11, "Ba–O": 2.89}, "neighbours": {"Ba1": "12 O (6 at 2.97 and 6 at 2.99 Å) [BaO₁₂ cuboctahedron]", "Ba2": "12 O (3 at 2.89, 6 at 2.99 and 3 at 3.04 Å) [BaO₁₂ cuboctahedron]", "Lu": "6 O (3 at 2.11 and 3 at 2.27 Å) [LuO₆ octahedron]", "Os": "6 O at 1.93 Å [OsO₆ octahedron]", "O1": "2 Lu at 2.11 Å (180° apart) and 4 Ba (2 at 2.89 and 2 at 2.97 Å)", "O2": "1 Os at 1.93 Å, 1 Lu at 2.27 Å and 4 Ba (3 at 2.99 and 1 at 3.04 Å)"}, "shortest_distances_of_other_pairs_Å": {"Ba–Lu": 3.55, "Ba–Os": 3.63}, "lowest_mixture_of_other_formulas": [{"formula": "Ba11Os4O24", "space_group": "I4_1/a", "share_of_atoms": 0.433, "formation_energy_eV_per_atom": -2.364, "structure_is_from": "the Materials Project"}, {"formula": "BaLu2O4", "space_group": "Pnma", "share_of_atoms": 0.233, "formation_energy_eV_per_atom": -3.576, "structure_is_from": "the Materials Project"}, {"formula": "Ba2LuOsO6", "space_group": "Fm-3m", "share_of_atoms": 0.222, "formation_energy_eV_per_atom": -2.782, "structure_is_by_analogy": true}, {"formula": "Lu2O3", "space_group": "Ia-3", "share_of_atoms": 0.111, "formation_energy_eV_per_atom": -3.86, "structure_is_from": "the Materials Project"}], "energy_above_that_mixture_meV_per_atom": -19}, "structure": {"cell": {"a": 5.948, "c": 7.269}, "sites": [["Ba", "1a", 0, 0, 0], ["Ba", "2d", "1/3", "2/3", 0.3192], ["Lu", "2d", "1/3", "2/3", 0.8315], ["Os", "1b", 0, 0, 0.5], ["O", "3e", 0.5, 0, 0], ["O", "6i", 0.154, 0.846, 0.6506]], "relaxed_in": "r²SCAN", "before_relaxation": {"source": "a guess, made by putting other elements into another crystal's structure, and relaxing or resizing it with learned potentials", "space_group": "P-3m1", "cell": {"a": 5.928, "c": 7.245}, "sites": [["Ba", "1a", 0, 0, 0], ["Ba", "2d", "1/3", "2/3", 0.3222], ["Lu", "2d", "1/3", "2/3", 0.8314], ["Os", "1b", 0, 0, 0.5], ["O", "3e", 0.5, 0, 0], ["O", "6i", 0.1544, 0.8456, 0.6511]]}}, "notes_on_the_results": {"notes": ["Through its 12 O, Ba1 shares faces with 6 Ba, 6 Lu and 2 Os, and corners with 12 Ba. Through its 12 O, Ba2 shares faces with 6 Ba, 5 Lu and 3 Os, and corners with 12 Ba. Through its 6 O, Lu shares faces with 8 Ba, and corners with 3 Lu (Lu–O–Lu 180°) and 3 Os. Through its 6 O, Os shares faces with 8 Ba, and corners with 6 Lu.", "The relaxed crystal is itself among the listed phases, one built by analogy with a form of Ba₃Lu₂MoO₉.", "The magnetic order is undecided, since the lowest states are too close to rank with confidence.", "The Os ions lie on a symmetry axis and, by a rough count from the net moment, may have their d level partly filled. Uniform strains that split it led to no clearly lower state, but no run started from a Jahn–Teller distortion that alternates from ion to ion. So r²SCAN could have missed a gap that needs such a distortion, or an order of the orbitals or charges.", "Its Fermi level lies about 0.2 eV below a gap of about 0.5 eV, with 1 hole between them for every 15 atoms."]}, "run_times": {"relaxation_and_ground_state": ["The learned potential PET-MAD, first guess at the structure, which DFT may not use (15 atoms): 10 s on 4 vCPUs (Intel Xeon).", "r²SCAN single point, 8 runs (15 atoms): from 12 s (100 k-points, light settings) to 23 s (192 k-points, spin-polarised, light settings) on 4 vCPUs (AMD EPYC), summing to 2.4 min.", "r²SCAN single point, 10 runs (spin-polarised): from 10 s (15 atoms, 525 k-points) to 2.9 min (60 atoms, 144 k-points) on 16 vCPUs (AMD EPYC), summing to 9.3 min.", "r²SCAN relaxation, 4 runs (spin-polarised): from 18 s (15 atoms, 240 k-points, 5 steps) to 2.8 min (30 atoms, 108 k-points, 11 steps) on 16 vCPUs (AMD EPYC), summing to 6.8 min.", "r²SCAN single point with band energies, 2 runs (15 atoms, 576 k-points, spin-polarised): 22 s (bands at 21 k-points) and 32 s (bands at 117 k-points) on 16 vCPUs (AMD EPYC).", "r²SCAN single point with density of states (15 atoms, 100 k-points, 800-point k-mesh for the density of states, spin-polarised): 27 s on 16 vCPUs (AMD EPYC).", "r²SCAN+SOC single point with density of states (15 atoms, 100 k-points, 800-point k-mesh for the density of states): 48 s on 16 vCPUs (AMD EPYC).", "Together these used 5.1 vCPU-hours."]}}